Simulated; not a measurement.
{"formula": "ZrTaSi", "space_group": "Pnma", "property": "Bader charges", "method": {"name": "r²SCAN, with Bader's analysis of the density", "program": "our DFT code", "known_error": "In our tests on over 100 crystals, our DFT code's and VASP's mean charges of an element differed by 0.01 e in the median, and by about 0.3 e at most, in perchlorates, where our DFT code's match a calculation with all the electrons."}, "notes": ["A Bader charge is not an oxidation state: in a salt it's usually smaller, and in an alloy it also counts how the atoms share the space.", "Our own script averages the atoms' charges, and gives any maximum of the density on a bond between two like atoms of a non-metal or metalloid to those atoms.", "Electrons between the atoms, as in an electride, count as an atom's unless the density has a maximum there.", "The values leave out spin–orbit coupling."], "values": {"mean_charges_e": {"Zr": 1.39, "Ta": 0.27, "Si": -1.66}, "mean_basin_volumes_Å3": {"Zr": 14.9, "Ta": 18.3, "Si": 20.7}}, "structure": {"cell": {"a": 6.993, "b": 3.636, "c": 8.459}, "sites": [["Zr", "4c", 0.0419, 0.25, 0.1676], ["Ta", "4c", 0.1323, 0.25, 0.56], ["Si", "4c", 0.2558, 0.25, 0.8598]], "relaxed_in": "r²SCAN", "starting_structure": "a calculated one from the Open Quantum Materials Database"}, "ground_state": {"method": "r²SCAN", "program": "our DFT code", "energy_above_hull_meV_per_atom": 0, "magnetic_order": "none"}, "notes_on_the_results": {"notes": ["The remaining notes are on the crystal's structure and ground state.", "An estimate puts this formula's other structure higher. It rests on a stored DFT result in VASP's r²SCAN+rVV10, shifted by a fit to the scale of our DFT code's r²SCAN. Only the shift depends on a structure that a learned potential relaxed."]}, "run_times": {"this_property": ["Our DFT code, r²SCAN single point with Bader charges (12 atoms, 400 k-points): 59 s on 4 vCPUs (AMD EPYC)."]}}